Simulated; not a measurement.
{"formula": "Al2SbAs", "space_group": "P-4m2", "property": "point defect", "of": {"defect": "interstitial H"}, "method": {"name": "r²SCAN+rVV10 supercell at one k-point, searched from several starting structures in PBEsol, corrected for its size, and set against HSE06's band edges", "program": "VASP 6.6.1, with our DFT code for the band edges and the permittivity, and pydefect 0.10.1 for the correction", "known_error": "Hydrogen's levels were 0.07 eV from measured ones on average in eight semiconductors; formation energies were 0.5 eV off for Schottky and Frenkel pairs, nearly all in halides, and a like calculation of neutral oxygen vacancies was 0.8 eV off."}, "notes": ["Charges from +1 to −1 were calculated, in a supercell of 48 atoms whose images lie 11.1 Å apart. There, at one mean-value k-point, away from Γ, VASP relaxed 14 defect structures with PBEsol, and then, with r²SCAN+rVV10, the best at each charge that the defect held. A relaxation stops, often at its first step in the second functional, once it is predicted to gain under 4 meV more in the first or 8 meV in the second, and that gain is counted. One that runs out of steps may have up to 50 meV left. The size correction (after Kumagai and Oba) uses a static permittivity of 11.0 to 11.2 by axis.", "H₂ is taken as no richer than at 1000 K and 1 bar, and all else is at 0 K.", "Only its likeliest places were calculated, so a lower one may have been missed. Only the nearest neighbours are listed, so longer bonds may be left out.", "The remaining notes are on the crystal's structure and ground state.", "Without spin–orbit coupling, a narrow gap in r²SCAN+rVV10 of a compound of Sb, Te, Hg or Tl can be too wide as well as too narrow.", "With spin–orbit coupling a gap in r²SCAN+rVV10 is usually too narrow, so it needn't be nearer the real one than the gap without."], "caution": "Some of these results are doubtful; see the notes after them.", "structure": {"cell": {"a": 4.177, "c": 5.92}, "sites": [["Al", "2g", 0, 0.5, 0.2692], ["Sb", "1a", 0, 0, 0], ["As", "1c", 0.5, 0.5, 0.5]], "relaxed_in": "r²SCAN+rVV10", "starting_structure": "an ordered model of a disordered alloy, made by putting other elements into a structure from the Materials Project or the Crystallography Open Database and relaxing it with the learned potential PET-OMat"}, "values": {"host_band_gap_eV": 1.33, "stable_charges": [1, -1], "transition_levels": [{"charges": "+1/-1", "above_valence_band_eV": 0.56, "below_conduction_band_eV": 0.77}], "formation_energy_with_fermi_level_at_valence_band_top_eV": {"+1": 1.32, "0": 2.04, "-1": 2.44}, "formation_energy_with_fermi_level_in_mid_gap_eV": 1.77, "growth_for_these_energies": {"favours_the_defect": "most", "chemical_potentials_from_elements_at_0_K_eV": {"H": -0.71}, "in_equilibrium_with": ["H₂ gas at 1000 K and 1 bar"]}}, "ground_state": {"method": "r²SCAN+rVV10", "program": "our DFT code", "energy_above_hull_meV_per_atom": 37, "magnetic_order": "none"}, "repeats": [{"of": "the study of a defect", "report": ["With r²SCAN+rVV10, our DFT code recomputed the charge states that are stable or nearly so, on VASP's structures, with its own PAW files and elemental energies. The conditions of growth, the permittivity and HSE06's shift of the band edges weren't recomputed. Our DFT code's orbitals weren't examined, so VASP's runs decide which states count, and which of them move with a band edge. VASP's values are in brackets. Counting from the valence-band top, it has (+1/−1) at 0.58 eV (0.56 eV). The defect's formation energy in mid-gap is 1.81 eV (1.77 eV), and its cost as H⁺ at the valence-band top is 1.30 eV (1.32 eV), and its emission peaks at 0.00 eV (0.00 eV). The light is that of the transition that was picked from VASP's levels, and its relaxation is 0.91 eV (0.85 eV).", "The light's figures are only for information in both codes.", "The repeat doesn't remove any doubt that the notes give."], "run_times": {"this_calculation": ["Our DFT code, r²SCAN+rVV10 single point, 5 runs (1 k-point): from 15 s (49 atoms, charged cell) to 34 s (49 atoms, spin-polarised) on 4 vCPUs (AMD EPYC), summing to 1.7 min.", "pydefect, finite-size charge corrections, 3 runs: 1 to 2 s each on 4 vCPUs (AMD EPYC), summing to 5 s.", "Our DFT code, r²SCAN+rVV10 single point with band energies, 2 runs (4 atoms, 245 k-points): 6 s (bands at 4 k-points) and 8 s (bands at 26 k-points) on 4 vCPUs (AMD EPYC).", "Together these used 8.1 vCPU-minutes."]}}], "notes_on_the_results": {"notes": ["Aligned by the mean electrostatic potential, HSE06's valence-band top lies 0.22 eV below r²SCAN+rVV10's, and its conduction-band bottom 0.09 eV above r²SCAN+rVV10's, whose gap is 1.02 eV with the supercell's settings. These values leave out spin–orbit coupling, which narrows the ground state's gap by 0.17 eV. Unless it is said below, a deep level stays put while those edges move, so its depth changes by that edge's shift.", "With r²SCAN+rVV10, VASP also ran the states that are stable or nearly so in a larger supercell, of 96 atoms whose images lie 14.5 Å apart, but at a charge of 0, a carrier that was held in the first cell didn't stay localised there. So they all keep the first cell's energies, of which that state's is less sure than usual.", "The level (+1/−1) takes more than one electron at once (negative U), and there the charge 0 lies 0.16 eV higher.", "At a charge of +1, it has 1 As at 1.52 Å. At a charge of −1, it has 1 Al at 1.77 Å.", "The following capture's numbers are only for information, and aren't settled, since a carrier didn't stay localised in the larger supercell. At a charge of 0 the defect can capture a hole from the valence-band top, which frees 0.72 eV. The atoms then rearrange, by 9.1 amu^½ Å in mass-weighted distance, and give 0.85 eV to phonons, which is more than that, so it gives off no light. An atom moves by 1.5 Å or more, so that distance is too long if a like site lies nearer. By the forces that set off that motion, the phonons' mean energy is 10 meV, and so the Huang–Rhys factor is 85. The two states' parabolas cross 0.00 eV up, which is the classical barrier to capture without light. Any error in HSE06's gap passes into these energies. This capture is at the level (+1/0), 0.72 eV above the valence-band top and 0.61 eV below the conduction-band bottom. That isn't among the levels above, since the state at a charge of 0 misses being stable by 0.16 eV where it comes nearest. In that state, with one unpaired electron and 69% of the atoms' spin on three Sb, it has 2 Al at 1.79 to 1.84 Å."]}, "run_times": {"this_property": ["Our DFT code, r²SCAN single point, 2 runs (4 atoms): 5 s (96 k-points) and 9 s (392 k-points) on 4 vCPUs (AMD EPYC).", "Our DFT code, r²SCAN single point with band energies, 3 runs (4 atoms): from 5 s (96 k-points, bands at 78 k-points) to 5 s (245 k-points, bands at 4 k-points) on 4 vCPUs (AMD EPYC), summing to 15 s.", "Our DFT code, HSE06 single point with band energies (4 atoms, 245 k-points, bands at 4 k-points): 29 s on 16 vCPUs (AMD EPYC).", "Our DFT code, r²SCAN DFPT Γ-point phonons, permittivity and Born charges with their ground state (4 atoms, 216 k-points, 1,000-point k-mesh for the density and further k-points of its own for the field's response): 54 s on 4 vCPUs (AMD EPYC).", "pydefect, finite-size charge corrections, 18 runs: 2 to 3 s each on 4 vCPUs, summing to 39 s.", "Its runs, timed or not, include those on the perfect crystal, and any on an element, but not those behind its hull of competing phases."]}}